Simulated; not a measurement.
{"formula": "Bi4O3(BO3)2", "space_group": "P2_1/c", "property": "relaxed structure and ground state", "method": {"name": "r²SCAN", "program": "dft", "spin_orbit_shift_from": {"band gap": "r²SCAN+SOC", "formation energy": "r²SCAN+SOC"}, "in_general": "The crystal is relaxed with density functional theory in a plane-wave PAW code, using r²SCAN, a meta-GGA functional, with spin. DFT starts from a learned potential's guess (PET-MAD or PET-OMat) where that lies near the starting structure, and from the starting structure too where the guess goes far. A few collinear magnetic orders are tried wherever a moment survives, and the relaxation keeps the starting symmetry unless such an order lowers it. All this is at 0 K, for perfectly ordered crystals, without zero-point energy, spin–orbit coupling, a Hubbard U or long-range dispersion forces."}, "caution": "Some of these results are doubtful; see the notes after them.", "values": {"volume_Å3_per_atom": 13.65, "density_g_per_cm3": 8.12, "formation_energy_eV_per_atom": -1.764, "cohesive_energy_eV_per_atom": 4.9, "band_gap_eV": 3.28, "least_direct_gap_eV": 3.28, "formation_energy_with_spin_orbit_eV_per_atom": -1.635, "band_gap_with_spin_orbit_eV": 2.82, "magnetic_order": "none"}, "structure": {"cell": {"a": 11.14, "b": 6.635, "c": 11.083, "beta": 90.89}, "sites": [["Bi", "4e", 0.0036, 0.0769, 0.1585], ["Bi", "4e", 0.1565, 0.5639, 0.0199], ["Bi", "4e", 0.3053, 0.0489, 0.9908], ["Bi", "4e", 0.492, 0.0167, 0.3467], ["B", "4e", 0.2518, 0.2346, 0.7661], ["B", "4e", 0.2754, 0.7423, 0.2453], ["O", "4e", -0.0003, 0.6036, 0.8946], ["O", "4e", 0.1165, 0.5996, 0.5041], ["O", "4e", 0.1595, 0.678, 0.2206], ["O", "4e", 0.1783, 0.2299, 0.8665], ["O", "4e", 0.2123, 0.1847, 0.1586], ["O", "4e", 0.3127, 0.7119, 0.8604], ["O", "4e", 0.3524, 0.7449, 0.6481], ["O", "4e", 0.3645, 0.1568, 0.7828], ["O", "4e", 0.421, 0.1547, 0.5135]], "relaxed_in": "r²SCAN", "starting_structure": "a measured one from the Crystallography Open Database", "before_relaxation": {"space_group": "P2_1/c", "cell": {"a": 11.107, "b": 6.627, "c": 11.044, "beta": 91.04}, "sites": [["Bi", "4e", 0.0022, 0.0768, 0.1592], ["Bi", "4e", 0.157, 0.5622, 0.0187], ["Bi", "4e", 0.3053, 0.0476, 0.9915], ["Bi", "4e", 0.492, 0.0177, 0.3469], ["B", "4e", 0.2514, 0.2352, 0.7668], ["B", "4e", 0.2712, 0.742, 0.2476], ["O", "4e", 0.0024, 0.6053, 0.8942], ["O", "4e", 0.1194, 0.6055, 0.502], ["O", "4e", 0.16, 0.6795, 0.2197], ["O", "4e", 0.1788, 0.2291, 0.8674], ["O", "4e", 0.2108, 0.1861, 0.1593], ["O", "4e", 0.3112, 0.7092, 0.8597], ["O", "4e", 0.353, 0.7461, 0.6465], ["O", "4e", 0.3642, 0.1565, 0.7818], ["O", "4e", 0.4203, 0.1528, 0.5125]]}}, "measured": ["Measured at an unlisted temperature: a = 11.107 Å, b = 6.627 Å, c = 11.044 Å and β = 91.04° (Hyman and Perloff, Acta Crystallographica B, 1972; COD 2105402). The relaxed volume is 0.8% larger. In the measured cell, the relaxed fractional coordinates put every atom within 0.06 Å of its measured place."], "notes_on_the_results": {"notes": ["Relaxed Bi₄O₃(BO₃)₂: space group P2_1/c, 60 atoms in the primitive cell, 13.65 Å³ per atom, 8.12 g/cm³", "Neighbours: Bi1 has 7 O (5 at 2.20 to 2.44 and 2 at 2.88 Å) [2 more O at 3.23 to 3.26 Å]. Bi2 has 8 O (4 at 2.23 to 2.35 and 4 at 2.68 to 3.01 Å) [1 more O at 3.29 Å]. Bi3 has 7 O at 2.30 to 2.66 Å. Bi4 has 6 O at 2.14 to 2.68 Å [1 more O at 3.19 Å]. B1 and B2 have 3 O at 1.37 to 1.39 Å. O1 has 4 Bi (3 at 2.20 to 2.28 and 1 at 2.88 Å). O2 has 4 Bi at 2.23 to 2.44 Å. O3 has 1 B at 1.38 Å and 2 Bi at 2.35 and 2.37 Å. O4 and O7 have 1 B at 1.39 Å and 3 Bi (1 at 2.30 to 2.35 and 2 at 2.66 to 2.88 Å). O5 has 1 B at 1.37 Å and 3 Bi (1 at 2.33, 1 at 2.43 and 1 at 3.01 Å). O6 and O8 have 1 B at 1.37 Å and 3 Bi at 2.45 to 2.68 Å. O9 has 3 Bi (1 at 2.14, 1 at 2.22 and 1 at 2.36 Å). The shortest Bi–B distance is 2.83 Å and Bi–Bi 3.41 Å.", "Formation energy: −1.764 eV per atom, from rhombohedral Bi (space group R-3m), α-rhombohedral B (space group R-3m) and O₂ molecules.", "Magnetism: no moments survive from a start with parallel spins.", "Band gap (r²SCAN): 3.28 eV, direct, at Γ.", "Band gap in r²SCAN, with spin–orbit coupling: 2.82 eV, against 3.28 eV without it. The edges weren't searched for, so the gap with it may be narrower. With it the gap is direct, or nearly so.", "In r²SCAN the coupling raises the formation energy by 0.129 eV per atom, to −1.635."], "on_the_method": {"caveats": ["The edges weren't searched for, so the gap with spin–orbit coupling may be narrower. With it the gap is direct, or nearly so."]}}, "run_times": {"this_calculation": ["The learned potential PET-MAD, first guess at the structure, which DFT may not use (60 atoms): 16 s on 4 vCPUs (AMD EPYC).", "r²SCAN single point, 3 runs (60 atoms): from 11 s (12 k-points) to 48 s (54 k-points) on 16 vCPUs, summing to 75 s.", "r²SCAN relaxation (60 atoms, 12 k-points, 9 steps): 43 s on 16 vCPUs (Intel Xeon).", "r²SCAN single point with band energies, 2 runs (60 atoms, 12 k-points): 18 s (bands at 5 k-points) and 76 s (bands at 58 k-points) on 16 vCPUs.", "r²SCAN+SOC single point with band energies (60 atoms, 12 k-points, bands at 10 k-points): 72 s on 16 vCPUs (AMD EPYC).", "Together these used 77 vCPU-minutes."]}}